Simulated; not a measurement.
{"material": "amorphous Ga₁₇In₆Te₇₇", "family": "selector and phase-change alloys", "design": {"base": "Te", "second": "In", "second_percent": 6, "third": "Ga", "third_percent": 17, "fourth": null, "fourth_percent": 0}, "nominal_atomic_percent": {"Ga": 17.0, "In": 6.0, "Te": 77.0}, "method": "One cell of this glass. A learned potential (a NEP) made a melt of about 100 atoms at 1400 K. The DFT code then cooled it on r²SCAN+rVV10's own forces, from 1200 to 300 K at 14 K/ps under 0.3 GPa, at Γ, with large-core PAW datasets, a cutoff of 300 eV, a smearing of 0.15 eV, steps of 12 fs and a loose convergence of the electrons. It then relaxed the atoms and the volume at 0 K, with its usual datasets. One cell's values scatter about the glass's. The load was chosen to bring six trial glasses near their measured densities when a learned potential cooled them. So fast a quench leaves more disorder than a real glass has, and the composition may really crystallise or unmix. The DFT code calculated the cells in r²SCAN+rVV10 at Γ, without spin. A cell counts as relaxed if no force is over 0.15 eV/Å. A learned potential proposes how the ions follow a strain or a field, and directions in which it slides are pinned. That can leave one cell's modulus a fifth too high. The moduli are Voigt's averages, an upper bound. Neighbours are counted within 0.4 Å of the sum of their covalent radii but not across four-membered rings, and their means are over the atoms. The mean bond length averages each kind of bond's median. The formation energy is from the elements' crystals, in the same build and at the same cutoff but on their own k-meshes, with no correction. The electrons' responses are plain r²SCAN's. ε∞ and the Born charges are by perturbation theory, on a shifted 2×2×2 mesh. The spectrum is the DFT code's, of independent electrons on a 2×2×2 mesh, with the empty bands raised by HSE06's shift. Tauc's line is fitted where α is 100,000 to 400,000 per cm. The index is at 1550 nm, from that spectrum alone. The index leaves out the defects' absorption, below the Tauc gap or under 0.25 eV in r²SCAN. From that cut up to the foot of the range of Tauc's fit, or to 0.2 eV above the cut if that is higher, ε₂ is capped by a curve of Tauc's form, (1 − cut/E)², which is scaled to meet the spectrum there, so that ε₂ falls to zero with no step. That shape is a choice. The cut, and the share of ε₂ that the cap keeps, are the whole glass's. A nearly gapless cell's index can be a fifth from the others'. In plain r²SCAN this cell's gap is 0.73 eV at Γ, but 0.66 eV on the spectrum's mesh, so a gap at Γ overstates its band gap.", "check_against_measurements": "None of these values has been checked against measurements.", "atoms_in_the_cell": {"Ga": 18, "In": 6, "Te": 79}, "density_g_per_cm3": 5.51, "youngs_modulus_gpa": null, "mean_coordination": 2.854, "mean_bond_length_angstrom": 2.756, "formation_energy_ev_per_atom": -0.132, "static_dielectric_constant": 26.872, "refractive_index": 3.845, "tauc_gap_ev": 0.998, "bulk_modulus_gpa": null, "shear_modulus_gpa": null, "electronic_dielectric_constant": 13.609, "hse06_gap_between_levels_at_gamma_ev": 1.063, "failures": [], "structure_relaxed_by_dft": {"cubic_cell_side_angstrom": 15.359, "positions_angstrom": {"Ga": [[15.121, 5.399, 11.768], [0.36, 7.73, 3.462], [11.218, 5.585, 7.533], [12.993, 2.28, 6.688], [8.382, 15.355, 0.067], [9.855, 0.01, 6.274], [7.988, 6.388, 5.056], [6.451, 2.854, 4.006], [1.486, 2.212, 0.064], [3.189, 5.772, 10.31], [3.439, 8.297, 1.486], [14.939, 2.028, 11.078], [11.308, 11.672, 11.917], [4.74, 12.287, 7.787], [13.102, 13.229, 5.886], [13.214, 0.63, 3.327], [3.434, 12.832, 11.055], [11.941, 7.421, 4.855]], "In": [[4.826, 9.119, 11.507], [9.774, 8.494, 1.902], [2.619, 11.178, 4.495], [1.315, 13.433, 14.86], [12.703, 14.376, 14.545], [6.861, 15.235, 11.384]], "Te": [[13.136, 7.346, 7.19], [3.362, 14.039, 4.773], [1.866, 6.775, 5.328], [9.566, 10.598, 0.049], [5.637, 6.706, 10.315], [1.949, 0.01, 1.341], [5.866, 2.836, 9.371], [11.246, 1.688, 4.789], [5.845, 12.687, 0.044], [11.986, 1.063, 1.006], [9.296, 10.078, 11.109], [12.941, 11.815, 0.521], [3.856, 14.757, 7.815], [13.025, 7.547, 0.664], [2.067, 8.942, 12.081], [8.126, 8.319, 6.872], [13.584, 7.35, 11.008], [5.89, 15.345, 1.028], [1.121, 7.305, 1.033], [5.286, 9.642, 4.901], [0.025, 4.039, 9.427], [6.336, 9.49, 13.857], [10.32, 5.247, 5.058], [13.544, 6.201, 3.108], [3.442, 10.871, 1.762], [10.064, 14.396, 1.813], [15.161, 10.4, 4.023], [8.126, 13.943, 9.264], [0.34, 11.159, 0.767], [13.513, 4.408, 13.771], [6.127, 4.73, 5.893], [10.901, 9.63, 4.161], [2.84, 3.601, 8.953], [11.834, 3.392, 8.748], [10.799, 14.176, 12.441], [9.468, 2.018, 14.202], [14.624, 3.99, 5.552], [6.007, 13.784, 3.92], [12.679, 11.823, 9.587], [10.547, 12.911, 6.286], [4.17, 7.06, 3.793], [7.181, 0.815, 5.784], [14.643, 3.391, 0.859], [6.733, 11.959, 6.122], [9.749, 0.833, 8.834], [2.182, 5.244, 12.844], [14.543, 15.01, 9.982], [14.204, 10.923, 6.628], [14.42, 0.042, 7.103], [7.697, 2.497, 12.095], [10.542, 6.232, 0.387], [9.392, 6.826, 9.082], [12.889, 10.275, 13.484], [4.959, 7.352, 14.902], [5.612, 11.579, 10.192], [15.057, 14.777, 13.091], [7.983, 13.458, 13.497], [7.309, 7.348, 2.745], [5.42, 3.154, 14.316], [3.474, 3.853, 0.971], [1.403, 12.429, 9.22], [1.808, 2.38, 12.756], [11.12, 6.12, 11.633], [7.911, 3.036, 7.54], [11.215, 9.264, 9.081], [13.962, 13.558, 3.447], [4.037, 15.338, 10.709], [3.954, 2.416, 3.325], [3.32, 12.056, 13.506], [2.716, 10.607, 7.415], [9.704, 7.94, 13.199], [0.058, 2.099, 3.66], [6.964, 4.926, 0.762], [8.282, 2.935, 2.226], [1.454, 7.662, 9.704], [12.664, 2.247, 12.306], [15.035, 11.008, 10.981], [7.916, 11.801, 1.945], [5.396, 8.28, 7.521]]}}, "notes_on_the_results": {"why_null": "Values of youngs_modulus_gpa, bulk_modulus_gpa and shear_modulus_gpa that aren't known to be sound are left out."}, "run_times": ["melt and quench on a learned NEP in LAMMPS, and an anneal on PET-MAD-S 1.6, of which only 4 hot melts are used here, 6 runs (97 to 103 atoms): 944 to 1,308 s each on 4 vCPUs (AMD EPYC).", "r²SCAN+rVV10 dynamics in the DFT code, for one of a quench's four stages, 16 runs (97 to 103 atoms): 180 to 279 s each on one H100.", "r²SCAN+rVV10 relaxation, 4 runs (97 to 103 atoms): 121 to 249 s each on 8 vCPUs (Intel Xeon).", "r²SCAN optical spectrum and HSE06 levels in the DFT code, 4 runs (97 to 103 atoms): 135 to 244 s each on 16 vCPUs (AMD EPYC).", "r²SCAN+rVV10 elastic constants in the DFT code, with the ions' moves proposed by the learned potential PET-MAD-S 1.6, 4 runs (97 to 103 atoms): 200 to 262 s each on 16 vCPUs (AMD EPYC, Intel Xeon).", "r²SCAN response to a field in the DFT code, 2 runs (97 to 103 atoms): 24 to 29 s each on one H100.", "r²SCAN+rVV10 force constants in the DFT code, along moves proposed by the learned potential PET-MAD-S 1.6, 2 runs (97 to 103 atoms): 130 to 174 s each on 16 vCPUs (AMD EPYC, Intel Xeon)."]}